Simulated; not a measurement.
{"formula": "FePd8", "space_group": "I4/mmm", "property": "orbital make-up of the electronic states", "method": {"name": "r²SCAN, with Löwdin's projections of the states", "program": "our DFT code", "known_error": "In our tests on 61 crystals, our DFT code and VASP agreed within 0.05 eV on a centre and 1 point on a share nine times in ten, but another choice of orbitals often changes a share by 10 to 60% of itself, and typically moves a centre by 0.1 eV, or by 0.3 for an early metal's d and 0.7 for a metal's p."}, "notes": ["Our DFT code projects the states on free atoms' orbitals, made orthogonal by Löwdin's method, and our own script averages over energy, so counts and shares are approximate.", "A shell's centre is the mean energy of the middle 80% of its filled states, over all its element's atoms, and its marks are the means around their 10% and 90% points. Its count includes its share of the bonds, so a formally empty shell has one too.", "Energies are from the Fermi level, and states are counted down to −12 eV. A shell may have gaps between its marks, so its centre is a mean and needn't be a level. Weight in a distant band can pull a mark far out, and the centre too.", "Densities of states are of both spins, and are converged to about 5%, except beside narrow peaks and in dips. Those at the Fermi level are averaged over about 0.1 eV, so beside a steep edge they take in its tail.", "The rest of the states lies in shells that aren't named, such as most elements' outer s, or in no orbital, as between the atoms. Most metals' empty p shells aren't projected on, so their neighbours' counts and shares take in part of that weight.", "The remaining notes are on the crystal's structure and ground state.", "r²SCAN can give a metal moments that are too large, or that the real one lacks, and can choose the wrong order."], "values": {"filled_shells": {"Fe 3d": {"electrons_per_atom": 6.3, "centre_eV": -4.08, "lower_mark_eV": -5.4, "upper_mark_eV": -1.3}, "Pd 4d": {"electrons_per_atom": 9.3, "centre_eV": -2.72, "lower_mark_eV": -4.8, "upper_mark_eV": -0.7}}, "states_at_the_fermi_level_per_eV_per_atom": 0.76, "mean_states_per_eV_per_atom_in_ranges_from_the_fermi_level": {"−1.5 to 0 eV": 1.55, "−0.3 to 0 eV": 0.86, "0 to 0.3 eV": 0.72, "0 to 1.5 eV": 0.65}, "shares_at_the_fermi_level_percent": {"Pd 4d": 84, "Fe 3d": 4, "the rest": 12}, "states_at_the_fermi_level_per_eV_per_atom_of_its_element": {"Fe 3d": 0.31, "Pd 4d": 0.72}}, "structure": {"cell": {"a": 8.248, "c": 3.885}, "sites": [["Fe", "2a", 0, 0, 0], ["Pd", "8h", 0.337, 0.337, 0], ["Pd", "8i", 0.3293, 0, 0]], "relaxed_in": "r²SCAN", "starting_structure": "a calculated one from the Open Quantum Materials Database"}, "ground_state": {"method": "r²SCAN", "program": "our DFT code", "energy_above_hull_meV_per_atom": 0, "magnetic_order": "ferromagnetic"}, "notes_on_the_results": {"notes": ["Within 1.5 eV of the Fermi level the density of states, per eV and atom and averaged over about 0.1 eV, is highest (2.13) at −0.90 eV. Within 1.5 eV of the Fermi level it is lowest (0.29) at the upper end of that range."]}, "run_times": {"this_property": ["Our DFT code, r²SCAN single point with density of states (9 atoms, 10×10×10 k-mesh, 19×19×19 k-mesh for the density of states, spin-polarised): 90 s on 16 vCPUs (AMD EPYC)."]}}